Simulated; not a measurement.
{"formula": "Zr2O", "space_group": "P-31m", "property": "band gap", "method": {"name": "HSE06, without phonons or spin–orbit coupling", "program": "dft", "known_error": "In our tests HSE06 closed several narrow gaps, of up to 0.3 eV, and an optical one of 0.75 eV. A zero can also be false where the real crystal has a lower symmetry."}, "notes": ["The calculation keeps the crystal's symmetry, so it could miss a gap that needs orbitals or charges to order, or atoms to pair."], "caution": "The crystal's structure or ground state is in some doubt; see the notes after the results.", "structure": {"cell": {"a": 5.628, "c": 5.213}, "sites": [["Zr", "6k", 0.3331, 0, 0.2467], ["O", "1a", 0, 0, 0], ["O", "2d", "1/3", "2/3", 0.5]], "relaxed_in": "r²SCAN", "starting_structure": "a calculated one from the Open Quantum Materials Database"}, "values": {"band_gap_eV": 0.0}, "ground_state": {"method": "r²SCAN", "program": "dft", "energy_above_hull_meV_per_atom": 0, "band_gap_eV": 0.0, "magnetic_order": "none"}, "notes_on_the_results": {"notes": ["The remaining notes are on the crystal's structure and ground state.", "Only estimates put some other structures of this formula higher, so one may still be lower. They rest partly on a stored DFT result in the DFT code's r²SCAN, and partly on structures that a learned potential relaxed, and DFT didn't."]}, "run_times": {"this_property": ["HSE06 single point with band energies (9 atoms, 5×5×5 k-mesh, bands at 7 k-points): 24 s on 16 vCPUs (AMD EPYC)."]}}